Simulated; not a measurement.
{"formula": "Cr3Pd12Zn", "space_group": "P4/mmm", "property": "magnetic ground state among collinear orders", "method": {"name": "r²SCAN", "program": "dft", "known_error": "On metals of V to Ni other than oxides and halides in our tests, it told rightly whether a magnet has a net moment or is an antiferromagnet in 82 of 96, made strong magnets' net moments 14% too large on average, and gave moments to 13 of 22 that have no magnetic order. Its competing phases and elements may have used any of our builds. Put on one zero, their energies agreed within 0.13 meV per atom in nine of ten, but about one magnetic run in fifty ended in another state."}, "notes": ["The moments are spins alone, and a site's is that within a sphere whose radius is about 0.4 of its atom's shortest bond.", "A label such as Cr1 counts that element's sites, in the structure's order.", "r²SCAN puts the magnetic metals Cr, Fe and Co too low in energy beside many of their compounds, so one that has been made can seem unstable, most of all where that element is among its competing phases.", "Plain r²SCAN's moments in the antiferromagnetic metals that we tested were about right where the measured ones are large, but 1 to 2 μB too high where those are about 2 μB or less. Plain r²SCAN also gives moments, small or large, to many metals that have no magnetic order."], "caution": "Some of these results are doubtful; see the notes after them.", "structure": {"cell": {"a": 3.89, "c": 15.512}, "sites": [["Cr", "1a", 0, 0, 0], ["Cr", "2g", 0, 0, 0.2508], ["Pd", "1c", 0.5, 0.5, 0], ["Pd", "1d", 0.5, 0.5, 0.5], ["Pd", "2h", 0.5, 0.5, 0.2504], ["Pd", "4i", 0, 0.5, 0.1256], ["Pd", "4i", 0, 0.5, 0.3754], ["Zn", "1b", 0, 0, 0.5]], "relaxed_in": "r²SCAN", "starting_structure": "a calculated one from the Alexandria database"}, "values": {"magnetic_order": "antiferromagnetic", "kind_of_order_is_decided_in_this_method": true, "net_moment_μB_per_formula_unit": 0.0, "site_moments_μB": {"Cr1": [3.45, -3.45], "Cr2": [3.38, -3.38]}, "list_of_orders": [{"order": "the ground state's order (spins opposed in all of the Cr1–Cr1 pairs at 3.89 Å, all of the Cr1–Cr2 pairs at 3.89 Å and all of the Cr2–Cr2 pairs at 7.73 Å)", "energy_meV_per_magnetic_atom": -147}, {"order": "spins opposed in all of the Cr1–Cr1 pairs at 3.89 Å, all of the Cr1–Cr2 pairs at 3.89 Å and none of the Cr2–Cr2 pairs at 7.73 Å", "energy_meV_per_magnetic_atom": -143}, {"order": "spins opposed in all of the Cr1–Cr1 pairs at 3.89 Å, none of the Cr1–Cr2 pairs at 3.89 Å and all of the Cr2–Cr2 pairs at 7.73 Å", "energy_meV_per_magnetic_atom": -34}, {"order": "parallel spins", "energy_meV_per_magnetic_atom": 0}]}, "ground_state": {"method": "r²SCAN", "program": "dft", "energy_above_hull_meV_per_atom": 7}, "notes_on_the_results": {"notes": ["By their coarse meshes of k-points, the list's energies can be several meV off.", "Spins are opposed in all of the Cr1–Cr1 pairs at 3.89 Å and in all of the Cr1–Cr2 pairs at 3.89 Å.", "This is the lowest state found from 13 collinear starts. The list's distances and energies, per Cr, are from rougher runs with fewer k-points, on the structure relaxed from parallel spins. With the full k-points, and relaxed only where that promised a gain, this state lies 147 meV per Cr below parallel spins. Relaxing this order promised next to no gain, so its structure is the one to which the parallel start relaxed. The list leaves out further states, from −20 up."]}}